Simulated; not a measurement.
{"formula": "Hf3O3N2", "space_group": "Cm", "property": "infrared spectrum", "method": {"name": "r²SCAN, from the harmonic vibrations at Γ and the Born charges", "program": "dft", "known_error": "In our tests of r²SCAN on 200 measured infrared and Raman lines of 41 crystals, half of the frequencies were within 1.6% and nine in ten within 7%, soft ones worst, but no intensity was compared with a measurement."}, "notes": ["By symmetry, the optical modes are 30A′ + 15A″, seen in both Raman and infrared spectra.", "Only a few kinds of bond are examined in naming a mode's motion, so it may also stretch others.", "The lines are at their harmonic, transverse frequencies. Stability away from Γ wasn't calculated. Intensities are areas, averaged over directions and for a mole of the formula as it's written. A relative one has the largest as 100. Brackets give the direction of the field that is absorbed. Only the main shares of the kinetic energy are given.", "The values leave out spin–orbit coupling.", "The remaining notes are on the crystal's structure and ground state.", "The gap in r²SCAN is typically 20 to 30% too narrow, by our tests."], "caution": "The crystal's structure or ground state is in some doubt; see the notes after the results.", "values": {"infrared_active_lines": 45, "strongest_line_cm-1": 448, "its_intensity_km_per_mol": 3973, "total_intensity_km_per_mol": 11338, "highest_polar_longitudinal_frequency_cm-1": 800, "lines": [{"frequency_cm-1": 90, "symmetry": "A″ (∥ b)", "relative_intensity": 0, "raman_active": true, "kinetic_energy": "Hf 91%"}, {"frequency_cm-1": 93, "symmetry": "A′ (⊥ b)", "relative_intensity": 0, "raman_active": true, "kinetic_energy": "Hf 91%"}, {"frequency_cm-1": 95, "symmetry": "A″ (∥ b)", "relative_intensity": 0, "raman_active": true, "kinetic_energy": "Hf 94%"}, {"frequency_cm-1": 101, "symmetry": "A′ (⊥ b)", "relative_intensity": 0, "raman_active": true, "kinetic_energy": "Hf 94%"}, {"frequency_cm-1": 126, "symmetry": "A′ (⊥ b)", "relative_intensity": 0, "raman_active": true, "kinetic_energy": "Hf 99%"}, {"frequency_cm-1": 133, "symmetry": "A″ (∥ b)", "relative_intensity": 0, "raman_active": true, "kinetic_energy": "Hf 99%"}, {"frequency_cm-1": 137, "symmetry": "A″ (∥ b)", "relative_intensity": 0, "raman_active": true, "kinetic_energy": "Hf 98%"}, {"frequency_cm-1": 145, "symmetry": "A″ (∥ b)", "relative_intensity": 0, "raman_active": true, "kinetic_energy": "Hf 77%, O 22%"}, {"frequency_cm-1": 148, "symmetry": "A′ (⊥ b)", "relative_intensity": 0, "raman_active": true, "kinetic_energy": "Hf 92%"}, {"frequency_cm-1": 156, "symmetry": "A′ (⊥ b)", "relative_intensity": 0, "raman_active": true, "kinetic_energy": "Hf 97%"}, {"frequency_cm-1": 162, "symmetry": "A″ (∥ b)", "relative_intensity": 0, "raman_active": true, "kinetic_energy": "O 83%, Hf 16%"}, {"frequency_cm-1": 175, "symmetry": "A′ (⊥ b)", "relative_intensity": 0, "raman_active": true, "kinetic_energy": "Hf 92%"}, {"frequency_cm-1": 178, "symmetry": "A′ (⊥ b)", "relative_intensity": 0, "raman_active": true, "kinetic_energy": "Hf 96%"}, {"frequency_cm-1": 201, "symmetry": "A″ (∥ b)", "relative_intensity": 0, "raman_active": true, "kinetic_energy": "O 90%"}, {"frequency_cm-1": 209, "symmetry": "A′ (⊥ b)", "relative_intensity": 0, "raman_active": true, "kinetic_energy": "Hf 96%"}, {"frequency_cm-1": 209, "symmetry": "A′ (⊥ b)", "relative_intensity": 0, "raman_active": true, "kinetic_energy": "Hf 98%"}, {"frequency_cm-1": 236, "symmetry": "A″ (∥ b)", "relative_intensity": 0, "raman_active": true, "kinetic_energy": "O 93%"}, {"frequency_cm-1": 246, "symmetry": "A′ (⊥ b)", "relative_intensity": 0, "raman_active": true, "kinetic_energy": "Hf 96%"}, {"frequency_cm-1": 255, "symmetry": "A″ (∥ b)", "relative_intensity": 4, "raman_active": true, "kinetic_energy": "O 94%"}, {"frequency_cm-1": 291, "symmetry": "A′ (⊥ b)", "relative_intensity": 59, "raman_active": true, "kinetic_energy": "O 75%", "motion": "stretches Hf–O"}, {"frequency_cm-1": 315, "symmetry": "A′ (⊥ b)", "relative_intensity": 6, "raman_active": true, "kinetic_energy": "O 69%, N 21%", "motion": "stretches Hf–O"}, {"frequency_cm-1": 337, "symmetry": "A′ (⊥ b)", "relative_intensity": 12, "raman_active": true, "kinetic_energy": "O 82%", "motion": "stretches Hf–O"}, {"frequency_cm-1": 362, "symmetry": "A′ (⊥ b)", "relative_intensity": 17, "raman_active": true, "kinetic_energy": "O 75%, N 18%", "motion": "stretches Hf–O"}, {"frequency_cm-1": 384, "symmetry": "A′ (⊥ b)", "relative_intensity": 2, "raman_active": true, "kinetic_energy": "O 77%, N 19%", "motion": "stretches Hf–O"}, {"frequency_cm-1": 411, "symmetry": "A′ (⊥ b)", "relative_intensity": 2, "raman_active": true, "kinetic_energy": "O 92%", "motion": "stretches Hf–O"}, {"frequency_cm-1": 423, "symmetry": "A′ (⊥ b)", "relative_intensity": 12, "raman_active": true, "kinetic_energy": "N 77%, O 18%", "motion": "stretches Hf–N"}, {"frequency_cm-1": 448, "symmetry": "A″ (∥ b)", "relative_intensity": 100, "raman_active": true, "kinetic_energy": "N 48%, O 45%", "motion": "stretches Hf–N and Hf–O"}, {"frequency_cm-1": 478, "symmetry": "A′ (⊥ b)", "relative_intensity": 1, "raman_active": true, "kinetic_energy": "O 70%, N 27%", "motion": "stretches Hf–O"}, {"frequency_cm-1": 489, "symmetry": "A′ (⊥ b)", "relative_intensity": 5, "raman_active": true, "kinetic_energy": "N 49%, O 48%", "motion": "stretches Hf–O and Hf–N"}, {"frequency_cm-1": 504, "symmetry": "A″ (∥ b)", "relative_intensity": 3, "raman_active": true, "kinetic_energy": "N 49%, O 48%", "motion": "stretches Hf–N and Hf–O"}, {"frequency_cm-1": 506, "symmetry": "A′ (⊥ b)", "relative_intensity": 14, "raman_active": true, "kinetic_energy": "O 62%, N 35%", "motion": "stretches Hf–O"}, {"frequency_cm-1": 511, "symmetry": "A′ (⊥ b)", "relative_intensity": 12, "raman_active": true, "kinetic_energy": "N 57%, O 40%", "motion": "stretches Hf–O and Hf–N"}, {"frequency_cm-1": 531, "symmetry": "A′ (⊥ b)", "relative_intensity": 2, "raman_active": true, "kinetic_energy": "N 53%, O 46%", "motion": "stretches Hf–O and Hf–N"}, {"frequency_cm-1": 542, "symmetry": "A″ (∥ b)", "relative_intensity": 2, "raman_active": true, "kinetic_energy": "N 74%, O 23%", "motion": "stretches Hf–N"}, {"frequency_cm-1": 553, "symmetry": "A′ (⊥ b)", "relative_intensity": 8, "raman_active": true, "kinetic_energy": "N 69%, O 29%", "motion": "stretches Hf–N"}, {"frequency_cm-1": 583, "symmetry": "A′ (⊥ b)", "relative_intensity": 0, "raman_active": true, "kinetic_energy": "N 64%, O 34%", "motion": "stretches Hf–N and Hf–O"}, {"frequency_cm-1": 594, "symmetry": "A′ (⊥ b)", "relative_intensity": 2, "raman_active": true, "kinetic_energy": "O 53%, N 46%", "motion": "stretches Hf–O and Hf–N"}, {"frequency_cm-1": 622, "symmetry": "A″ (∥ b)", "relative_intensity": 4, "raman_active": true, "kinetic_energy": "N 67%, O 32%", "motion": "stretches Hf–N"}, {"frequency_cm-1": 634, "symmetry": "A′ (⊥ b)", "relative_intensity": 0, "raman_active": true, "kinetic_energy": "N 58%, O 38%", "motion": "stretches Hf–N and Hf–O"}, {"frequency_cm-1": 641, "symmetry": "A″ (∥ b)", "relative_intensity": 1, "raman_active": true, "kinetic_energy": "N 65%, O 34%", "motion": "stretches Hf–N"}, {"frequency_cm-1": 679, "symmetry": "A″ (∥ b)", "relative_intensity": 0, "raman_active": true, "kinetic_energy": "N 86%", "motion": "stretches Hf–N"}, {"frequency_cm-1": 679, "symmetry": "A′ (⊥ b)", "relative_intensity": 3, "raman_active": true, "kinetic_energy": "N 55%, O 44%", "motion": "stretches Hf–N and Hf–O"}, {"frequency_cm-1": 713, "symmetry": "A′ (⊥ b)", "relative_intensity": 2, "raman_active": true, "kinetic_energy": "O 57%, N 41%", "motion": "stretches Hf–O"}, {"frequency_cm-1": 734, "symmetry": "A′ (⊥ b)", "relative_intensity": 3, "raman_active": true, "kinetic_energy": "O 72%, N 24%", "motion": "stretches Hf–O"}, {"frequency_cm-1": 752, "symmetry": "A′ (⊥ b)", "relative_intensity": 3, "raman_active": true, "kinetic_energy": "O 70%, N 29%", "motion": "stretches Hf–O"}]}, "structure": {"cell": {"a": 10.465, "b": 4.037, "c": 10.541, "beta": 90.37}, "sites": [["Hf", "2a", 0, 0, 0], ["Hf", "2a", 0.0023, 0, 0.378], ["Hf", "2a", 0.0527, 0, 0.6809], ["Hf", "2a", 0.6686, 0, 0.1891], ["Hf", "2a", 0.7135, 0, 0.5004], ["Hf", "2a", 0.7164, 0, 0.8716], ["O", "2a", 0.1076, 0, 0.1846], ["O", "2a", 0.1689, 0, 0.866], ["O", "2a", 0.8147, 0, 0.3211], ["O", "2a", 0.8191, 0, 0.0563], ["O", "2a", 0.9043, 0, 0.5531], ["O", "2a", 0.9083, 0, 0.8248], ["N", "2a", 0.1591, 0, 0.5114], ["N", "2a", 0.5565, 0, 0.3553], ["N", "2a", 0.5621, 0, 0.0102], ["N", "2a", 0.6225, 0, 0.6931]], "relaxed_in": "r²SCAN", "starting_structure": "a calculated one from the Alexandria database"}, "ground_state": {"method": "r²SCAN", "program": "dft", "energy_above_hull_meV_per_atom": 20, "magnetic_order": "none"}, "notes_on_the_results": {"notes": ["The Born charges, as means over directions and each element's atoms, are 4.93 for Hf, −2.68 for O and −3.39 for N. A line's dipole needn't follow from the mean Born charges, since their principal values run from 3.73 to 6.97 for Hf, from −4.49 to −0.77 for O and from −5.00 to −1.62 for N.", "The remaining notes are on the crystal's structure and ground state.", "The crystal lies 20 meV per atom above another structure of this formula, one from our own calculations in space group Cmc2_1."]}, "run_times": {"this_property": ["r²SCAN DFPT Γ-point phonons, permittivity and Born charges with their ground state (16 atoms, 48 k-points, further k-points of its own for the field's response): 89 s on 16 vCPUs (AMD EPYC)."]}}